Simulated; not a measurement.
{"formula": "Ba2MgBiSb", "space_group": "Cmc2_1", "property": "point defect", "of": {"defect": "O on Sb's site"}, "method": {"name": "HSE06 supercell at one k-point, with the atoms held where r²SCAN+rVV10 left them after a search in PBEsol, and corrected for its size", "program": "VASP 6.6.1, with our DFT code for the band gap and the permittivities, and pydefect 0.10.1 for the correction"}, "notes": ["Charges from +1 to −1 were calculated, in a supercell of 50 atoms whose images lie 12.8 Å apart. There, at one mean-value k-point, away from Γ, VASP relaxed eleven defect structures with PBEsol, and then, with r²SCAN+rVV10, the best at each charge that the defect held. A relaxation stops, often at its first step in the second functional, once it is predicted to gain under 4 meV more in the first or 8 meV in the second, and that gain is counted. One that runs out of steps may have up to 50 meV left. The size correction (after Kumagai and Oba) uses a static permittivity of 15.3 to 15.9 by axis.", "Only the nearest neighbours are listed, so longer bonds may be left out.", "The remaining notes are on the crystal's structure and ground state.", "The ground state's two gaps alone don't show whether spin–orbit coupling has inverted the bands.", "Without spin–orbit coupling, the gap in r²SCAN+rVV10 of a compound of Pb, Bi or Po can be far wider than the real one, as it is in PbTe and Bi₂Te₃.", "With spin–orbit coupling a gap in r²SCAN+rVV10 is usually too narrow, unless the bands are inverted, so it needn't be nearer the real one than the gap without."], "caution": "Some of these results are doubtful; see the notes after them.", "structure": {"cell": {"a": 4.957, "b": 18.597, "c": 8.423}, "sites": [["Ba", "4a", 0, 0.033, 0], ["Ba", "4a", 0, 0.2022, 0.3171], ["Mg", "4a", 0, 0.4085, 0.145], ["Bi", "4a", 0, 0.1693, 0.7258], ["Sb", "4a", 0, 0.44, 0.7946]], "relaxed_in": "r²SCAN+rVV10", "starting_structure": "a calculated one from the Open Quantum Materials Database"}, "values": {"host_band_gap_eV": 1.19, "stable_charges": null, "transition_levels": [{"charges": "+1/0", "above_valence_band_eV": null, "below_conduction_band_eV": null}, {"charges": "0/-1", "above_valence_band_eV": null, "below_conduction_band_eV": null}]}, "ground_state": {"method": "r²SCAN+rVV10", "program": "our DFT code", "energy_above_hull_meV_per_atom": 5, "magnetic_order": "none"}, "notes_on_the_results": {"notes": ["VASP then ran HSE06 on two of the defect's structures and on the perfect cell, with the atoms held. Those are the states that were stable in r²SCAN or might become so, and the hybrid hasn't tested any other charge. The valence-band top is the perfect cell's highest level, moved by r²SCAN's step from its k-point to the true top, and the gap of 1.2 eV is HSE06's by our DFT code. These values leave out spin–orbit coupling, which narrows the ground state's gap by 0.30 eV.", "As the Fermi level rises through the gap, the defect's charge seems to go from +1 to 0, then −1. (+1/0) isn't settled: at a charge of 0, the search for a trapped electron found only one that has at most a quarter of its orbital on any one atom, and whose depth this method can't give. Whatever that state's energy, the charges +1 and −1 cross 1.18 eV above the valence-band top and 0.01 eV below the conduction-band bottom, so the donor level is at least that deep. (0/−1) isn't settled: at a charge of 0, the search for a trapped electron found only one that has at most a quarter of its orbital on any one atom, and whose depth this method can't give. The charge of −1 may not be stable at all, since the state at a charge of 0 may lie lower.", "Counting from the valence-band top, the study from r²SCAN+rVV10's energies, in the same gap, has (+1/−1) unsettled at 1.13 eV. Not all of that study's levels are settled.", "At a charge of +1, it has 1 Mg at 1.97 Å and 4 Ba at 2.63 to 3.30 Å, where Sb had 2 Mg at 3.01 to 3.09 Å and 6 Ba at 3.48 to 3.63 Å (of which 2 Ba are now 4.84 to 4.90 Å away and 1 Mg is now 4.41 Å away), and lies 1.3 Å off the site, and one Mg atom has moved 0.8 Å away from the defect's site. At a charge of −1, it has 1 Mg at 1.94 Å and 4 Ba at 2.75 to 2.93 Å, where Sb had 2 Mg at 3.01 to 3.09 Å and 6 Ba at 3.48 to 3.63 Å (of which 2 Ba are now 5.01 to 5.04 Å away and 1 Mg is now 4.24 Å away), and lies 1.5 Å off the site.", "Another form of this crystal is 1 meV per atom lower, so this one may be unstable to a distortion that this supercell can't hold."], "on_the_method": {"known_error": "Twenty donors' levels were 0.13 eV from measured ones on average, but the eight deeper than 0.1 eV were 0.3 off and the worst 1.2."}}, "run_times": {"this_property": ["Our DFT code, r²SCAN single point, 2 runs (10 atoms): 15 s (24 k-points) and 37 s (144 k-points) on 4 vCPUs (AMD EPYC).", "Our DFT code, r²SCAN single point with band energies, 2 runs (10 atoms, 24 k-points): 18 s (bands at 9 k-points) and 37 s (bands at 47 k-points) on 4 vCPUs (AMD EPYC).", "Our DFT code, HSE06 single point with band energies (10 atoms, 48 k-points, bands at 2 k-points): 1.8 min on 32 vCPUs (AMD EPYC).", "Our DFT code, r²SCAN single point with band energies (10 atoms, 48 k-points, bands at 4 k-points): 18 s on 4 vCPUs (AMD EPYC).", "Our DFT code, r²SCAN DFPT Γ-point phonons, permittivity and Born charges with their ground state (10 atoms, 60 k-points, 225-point k-mesh for the density and further k-points of its own for the field's response): 2.5 min on 16 vCPUs (AMD EPYC).", "pydefect, finite-size charge corrections, 15 runs: 2 to 4 s each on 4 vCPUs, summing to 34 s.", "Its runs, timed or not, include those on the perfect crystal, and the semilocal search for the defect's structures."]}}